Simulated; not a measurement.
{"formula": "Pd2AuTe3", "space_group": "P-3m1", "property": "electric field gradients and quadrupole couplings", "method": {"name": "r²SCAN", "program": "our DFT code", "known_error": "These runs use's own PAW data, which differ from the ground state's."}, "notes": ["The gradients are for atoms at rest. Vzz is the tensor's principal value of largest size. A coupling is the size of eQVzz/h, for the isotope's tabulated quadrupole moment Q (Stone, IAEA, INDC(NDS)-0833, 2021). A site's number counts its element's sites in the structure's order.", "Spin–orbit coupling is left out, which can move the gradients at and beside Au and Te. In our tests it moved some heavy elements' by next to nothing, and Bi's in Bi₂Se₃ by over half."], "caution": "Some of these results are doubtful; see the notes after them.", "values": {"sites": {"Pd1": {"Vzz_1e21_V_per_m2": 2.43, "asymmetry": 0.0, "isotope": "105Pd", "quadrupole_coupling_size_MHz": 38.7, "highest_NQR_line_MHz": 11.6}, "Pd2": {"Vzz_1e21_V_per_m2": 2.84, "asymmetry": 0.0, "isotope": "105Pd", "quadrupole_coupling_size_MHz": 45.3, "highest_NQR_line_MHz": 13.6}, "Au": {"Vzz_1e21_V_per_m2": -4.88, "asymmetry": 0.0, "Vzz_axis": "along c", "isotope": "197Au", "quadrupole_coupling_size_MHz": 64.5, "highest_NQR_line_MHz": 32.3}, "Te": {"Vzz_1e21_V_per_m2": 19.3, "asymmetry": 0.47}}}, "structure": {"cell": {"a": 7.99, "c": 5.128}, "sites": [["Pd", "1a", 0, 0, 0], ["Pd", "3e", 0.5, 0, 0], ["Au", "2d", "1/3", "2/3", 0.335], ["Te", "6i", 0.1762, 0.8238, 0.7413]], "relaxed_in": "r²SCAN", "starting_structure": "a calculated one from the Alexandria database"}, "ground_state": {"method": "r²SCAN", "program": "our DFT code", "energy_above_hull_meV_per_atom": 66, "magnetic_order": "none"}, "notes_on_the_results": {"notes": ["By Löwdin's projections in our DFT code, Au's d orbitals hold 9.77 electrons, and dxy + dx²−y² − (dxz + dyz)/2 − dz² is +0.02, with z along the axis of Vzz. These counts move charge from anions to cations, so they compare only between sites with like neighbours, and to about 0.03 electron. A positive imbalance makes Vzz more positive, but uneven p orbitals, which aren't counted, often outweigh it.", "The gradient at Pd1 and Pd2 is what is left of large parts that cancel. In our repeats of gradients over 0.3 × 10²¹ V/m² that passed our other checks, our DFT code's and VASP's sizes differed by over a quarter at 3 of 36 sites of Pd.", "The gradient at Au is less sure than the known error says. Those of linear gold(I) were 11 to 38% too small, and those of square-planar gold(III) up to 1.9 mm/s off, most of all where the measured one is near zero.", "At Pd1, Pd2 and Te, a coarser mesh of k-points may change the gradient by up to a quarter, or by 0.04 × 10²¹ V/m² where it is small."]}, "run_times": {"this_property": ["Our DFT code, r²SCAN single point with electric field gradients (12 atoms, 832 k-points): 2.3 min on 4 vCPUs (Intel Xeon).", "Our DFT code, r²SCAN single point with electric field gradients on a coarser k-mesh as a check (12 atoms, 480 k-points): 85 s on 4 vCPUs (Intel Xeon).", "Our DFT code, r²SCAN single point (12 atoms, 480 k-points): 28 s on 16 vCPUs (Intel Xeon).", "Together these used 22 vCPU-minutes."]}}